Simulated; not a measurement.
{"formula": "NH6AsO4", "space_group": "I-42d", "property": "relaxed structure and ground state", "method": {"name": "r²SCAN+rVV10", "program": "dft", "in_general": "The crystal is relaxed with density functional theory in a plane-wave PAW code, using r²SCAN+rVV10, with spin. That is r²SCAN, a meta-GGA functional, with the nonlocal rVV10 term for dispersion forces. DFT starts from a learned potential's guess (PET-MAD or PET-OMat) where that lies near the starting structure, and from the starting structure too where the guess goes far. A few collinear magnetic orders are tried wherever a moment survives, and the relaxation keeps the starting symmetry unless such an order lowers it. All this is at 0 K, for perfectly ordered crystals, without zero-point energy, spin–orbit coupling or a Hubbard U.", "caveats": ["In the real crystal, the H of each of the shortest hydrogen bonds lies in one of two places at random. Here it lies midway between them."]}, "values": {"volume_Å3_per_atom": 9.1, "density_g_per_cm3": 2.42, "formation_energy_eV_per_atom": -0.961, "cohesive_energy_eV_per_atom": 3.73, "band_gap_eV": 5.05, "least_direct_gap_eV": 5.15, "magnetic_order": "none"}, "structure": {"cell": {"a": 7.577, "c": 7.606}, "sites": [["N", "4a", 0, 0, 0], ["H", "8d", 0.344, 0.25, 0.125], ["H", "16e", 0.019, 0.6106, 0.3262], ["As", "4b", 0, 0, 0.5], ["O", "16e", 0.0914, 0.6607, 0.8747]], "relaxed_in": "r²SCAN+rVV10", "starting_structure": "a calculated one from the Materials Project", "before_relaxation": {"space_group": "I-42d", "cell": {"a": 7.633, "c": 8.01}, "sites": [["N", "4a", 0, 0, 0], ["H", "8d", 0.3428, 0.25, 0.125], ["H", "16e", 0.0155, 0.6114, 0.323], ["As", "4b", 0, 0, 0.5], ["O", "16e", 0.0913, 0.6644, 0.8693]]}}, "notes_on_the_results": {"notes": ["Relaxed NH₆AsO₄: space group I-42d, 24 atoms in the primitive cell, 9.10 Å³ per atom, 2.42 g/cm³", "Neighbours: N has 4 H at 1.03 Å. H1 has 2 O at 1.20 Å (177° apart). H2 has 1 N at 1.03 Å, and faces 1 O at 1.86 Å (N–H···O 156°). As has 4 O at 1.69 Å [AsO₄ tetrahedron]. O has 1 H at 1.20 Å and 1 As at 1.69 Å.", "Formation energy: −0.961 eV per atom, from N₂ molecules, H₂ molecules, grey As (space group R-3m) and O₂ molecules.", "Magnetism: no moments survive from a start with parallel spins.", "Band gap (r²SCAN+rVV10): 5.05 eV, indirect, from a point near k = (0.38, 0.38, 0.01) to Γ. The least direct gap is 5.15 eV, at Γ. Here k is in the reciprocal axes of the conventional cell."]}, "run_times": {"this_calculation": ["r²SCAN+rVV10 single point (24 atoms, 45 k-points, spin-polarised): 29 s on 4 vCPUs (AMD EPYC).", "r²SCAN+rVV10 relaxation, 2 runs (24 atoms): 14 s (192 k-points, 2 steps) and 50 s (45 k-points, 10 steps) on 16 vCPUs (AMD EPYC).", "r²SCAN+rVV10 single point with band energies (24 atoms, 45 k-points, bands at 37 k-points): 5 s on 16 vCPUs (AMD EPYC).", "r²SCAN+rVV10 single point with band energies (24 atoms, 45 k-points, bands at 14 k-points): 12 s on 4 vCPUs (AMD EPYC).", "Together these used 21 vCPU-minutes."]}}